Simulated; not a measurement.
{"formula": "HfTiN", "space_group": "Cmmm", "property": "surface energy and work function", "of": {"face": "(1 1 0)", "terminations": ["half a plane of Ti, with N at 1.02 Å beneath it as cut", "half a plane of Ti, with Hf at 0.48 Å beneath it as cut"]}, "method": {"name": "r²SCAN on a slab", "program": "dft", "known_error": "In our r²SCAN tests, work functions were 0.2 eV too low on average and up to 0.7 (37 faces of 16 crystals), and five elements' mean surface energies within 21% of measurement; compounds' are untested."}, "notes": ["The surface stress is rough: in our test on one face of a metal, it went from 0.8 to 1.9 N/m with the mesh and the thickness.", "The cut leaves half of one plane on each side, and a face that ends in a whole plane can have very different values.", "The cut breaks 37.1 Hf–Ti (3.04 to 3.06 Å), 9.3 Ti–N (2.10 to 2.11 Å), 6.2 Hf–Hf (3.56 Å), 6.2 Hf–N (2.19 Å) and 3.1 Ti–Ti (2.78 Å) bonds per nm², for the two new faces together.", "The slab's two sides differ, so its energy and stress are their means, and any pair of numbers is in the order of the terminations.", "The slab is bare and stoichiometric. A learned potential (PET-OMat) chose its cut and starting positions, from which r²SCAN relaxed it, with its middle held. A reconstruction may have been missed, and no other thickness was tried.", "The values leave out spin–orbit coupling."], "structure": {"cell": {"a": 7.005, "b": 7.522, "c": 3.144}, "sites": [["Hf", "4i", 0, 0.2916, 0], ["Ti", "4h", 0.1986, 0, 0.5], ["N", "2a", 0, 0, 0], ["N", "2c", 0.5, 0, 0.5]], "relaxed_in": "r²SCAN", "starting_structure": "a calculated one from the Open Quantum Materials Database", "slab": {"atoms": 36, "thickness_A": 15.4, "surface_cell": {"a": 3.14, "b": 10.28, "gamma": 90.0}}}, "values": {"mean_surface_energy_J_per_m2": 2.68, "work_function_eV": [3.35, 4.0], "mean_tensile_surface_stress_averaged_over_directions_N_per_m": 2.2, "outer_atoms_move_out_from_slab_middle_A": [{"Ti": -0.27}, {"Ti": 0.04}]}, "ground_state": {"method": "r²SCAN", "program": "dft", "energy_above_hull_meV_per_atom": 19, "magnetic_order": "none"}, "notes_on_the_results": {"notes": ["Another cut of this face gives 2.98 J/m², as the mean of its two sides.", "Another cut of this face gives 2.72 J/m²."]}, "run_times": {"this_property": ["The learned potential PET-OMat, first guess at the structure, which DFT may not use (6 atoms): 15 s on 4 vCPUs (AMD EPYC).", "The learned potential PET-OMat, screening and relaxations of candidate slabs, 3 runs (at most 112 atoms): from 31 s (1 face) to 2.6 min (13 faces) on 16 vCPUs (AMD EPYC), summing to 3.8 min.", "r²SCAN relaxation in a fixed cell, 6 runs (cell with vacuum): from 23 s (24 atoms, 60 k-points, 5 steps) to 2.4 min (36 atoms, 48 k-points, 7 steps) on 16 vCPUs, summing to 7.9 min.", "r²SCAN relaxation in a fixed cell (48 atoms, 36 k-points, cell with vacuum, 6 steps): 7 s on one H100 GPU.", "r²SCAN single point, 3 runs: from 40 s (6 atoms, 2,736 k-points) to 4.0 min (24 atoms, 144 k-points, cell with vacuum) on 4 vCPUs, summing to 5.8 min.", "r²SCAN single point, 9 runs: from 16 s (6 atoms, 2,592 k-points) to 2.5 min (36 atoms, 108 k-points, cell with vacuum) on 16 vCPUs, summing to 10 min.", "r²SCAN single point (48 atoms, 72 k-points, cell with vacuum): 6 s on one H100 GPU.", "Together these used 6.2 vCPU-hours and 13 s of an H100.", "These runs were for 7 cuts of its faces together."]}}